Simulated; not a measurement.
{"formula": "Y6Fe", "space_group": "Pnma", "property": "Bader charges", "method": {"name": "r²SCAN, with Bader's analysis of the density", "program": "our DFT code", "known_error": "In our tests on over 100 crystals, our DFT code's and VASP's mean charges of an element differed by 0.01 e in the median, and by about 0.3 e at most, in perchlorates, where our DFT code's match a calculation with all the electrons."}, "notes": ["Sites are numbered by element in the order of the structure's list, and are given only where an element's atoms differ by 0.05 e or more.", "A Bader charge is not an oxidation state: in a salt it's usually smaller, and in an alloy it also counts how the atoms share the space.", "Our own script averages the atoms' charges, and gives any maximum of the density on a bond between two like atoms of a non-metal or metalloid to those atoms.", "Electrons between the atoms, as in an electride, count as an atom's unless the density has a maximum there.", "The remaining notes are on the crystal's structure and ground state.", "r²SCAN puts the magnetic metals Cr, Fe and Co too low in energy beside many of their compounds, so one that has been made can seem unstable, most of all where that element is among its competing phases.", "r²SCAN can give a metal moments that are too large, or that the real one lacks, and can choose the wrong order."], "caution": "The crystal's structure or ground state is in some doubt; see the notes after the results.", "structure": {"cell": {"a": 12.103, "b": 11.077, "c": 6.386}, "sites": [["Y", "4c", 0.0041, 0.25, 0.2362], ["Y", "4c", 0.2522, 0.25, 0.9245], ["Y", "8d", 0.0009, 0.5766, 0.2527], ["Y", "8d", 0.2456, 0.5793, 0.9112], ["Fe", "4c", 0.1255, 0.25, 0.5823]], "relaxed_in": "r²SCAN", "starting_structure": "a calculated one from the Alexandria database"}, "values": {"mean_charges_e": {"Y": 0.56, "Fe": -3.1}, "charges_of_unlike_sites_e": {"Y1": 0.65, "Y2": 0.58, "Y3": 0.64, "Y4": 0.42}, "mean_basin_volumes_Å3": {"Y": 28.7, "Fe": 39.1}, "electrons_outside_the_atoms_per_formula_unit": 0.23}, "ground_state": {"method": "r²SCAN", "program": "our DFT code", "energy_above_hull_meV_per_atom": 119, "magnetic_order": "antiferromagnetic"}, "notes_on_the_results": {"notes": ["The density has maxima away from the nuclei, whose 0.23 electrons per formula unit belong to no atom.", "The remaining notes are on the crystal's structure and ground state.", "In its magnetic order, a distortion strains the crystal by up to 0.4% and shifts atoms by up to 0.02 Å, which is averaged out in the structure that is given."]}, "run_times": {"this_property": ["Our DFT code, r²SCAN single point with Bader charges (56 atoms, 48 k-points, spin-polarised): 19 min on 16 vCPUs (Intel Xeon)."]}}